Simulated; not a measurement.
{"formula": "AgBi3O2(PO4)2", "space_group": "P1", "property": "point defect", "of": {"defect": "interstitial Bi"}, "method": {"name": "r²SCAN supercell at one k-point, searched from several starting structures in PBEsol, corrected for its size, and set against HSE06's band edges", "program": "VASP 6.6.1, with our DFT code for the band edges and the permittivity, and pydefect 0.10.1 for the correction"}, "notes": ["Charges from +3 to +1 were calculated, in a supercell of 80 atoms whose images lie 10.8 Å apart. There, at one mean-value k-point, away from Γ, VASP relaxed twelve defect structures with PBEsol, and then, with r²SCAN, the best at each charge that the defect held. A relaxation stops, often at its first step in the second functional, once it is predicted to gain under 4 meV more in the first or 8 meV in the second, and that gain is counted. One that runs out of steps may have up to 50 meV left. The size correction (after Kumagai and Oba) uses a static permittivity of 17 to 32 by axis.", "By these energies the crystal can't form from O₂ at 1000 K and 1 bar (−1.10 eV for O), so, of the growths that its competing phases allow, the one that needs the least of that gas is taken, whether or not it is the best. These energies put the crystal 5 meV per atom above its competing phases of other formulas, which is within the functional's error, so it is taken as level with them, which narrows the chemical potentials' range or fixes them. From its element at 0 K, whatever else that would form, it costs 2.50 eV less.", "The remaining notes are on the crystal's structure and ground state.", "r²SCAN puts Cu's and Ag's filled d levels too high, so such a compound's gap is typically 0.8 to 1.5 eV too narrow, and can close.", "With spin–orbit coupling a gap in r²SCAN is usually too narrow, so it needn't be nearer the real one than the gap without."], "caution": "Some of these results are doubtful; see the notes after them.", "values": {"host_band_gap_eV": 3.72, "stable_charges": [3, 1], "further_charges_may_be_stable": true, "transition_levels": [{"charges": "+3/+1", "above_valence_band_eV": 2.19, "below_conduction_band_eV": 1.53}], "formation_energy_with_fermi_level_at_valence_band_top_eV": {"+3": -1.61, "+2": 0.95, "+1": 2.78}, "formation_energy_with_fermi_level_in_mid_gap_eV": 3.97, "growth_for_these_energies": {"chemical_potentials_from_elements_at_0_K_eV": {"Bi": -2.5}, "in_equilibrium_with": ["elemental Ag", "solid AgBi₆O₄(PO₄)₄ (structure by analogy)", "solid Bi₃O₃(PO₄) (structure by analogy)", "solid BiPO₄ from the Materials Project"]}, "capture_of_a_carrier": {"charge_before": 2, "captures": "electron", "zero_phonon_line_eV": 1.89, "relaxation_energy_eV": 1.33, "mean_phonon_energy_meV": 30, "huang_rhys_factor": null, "classical_barrier_to_nonradiative_capture_eV": 0.06, "emission_peak_if_radiative_eV": null, "emission_width_at_300_K_eV": null}}, "structure": {"cell": {"a": 5.673, "b": 6.636, "c": 6.885, "alpha": 105.64, "beta": 109.56, "gamma": 99.34}, "sites": [["Ag", "1a", 0, 0, 0], ["Bi", "1a", 0.18, 0.5857, 0.072], ["Bi", "1a", 0.4304, 0.1922, 0.7336], ["Bi", "1a", 0.7499, 0.4104, 0.327], ["P", "1a", 0.3911, 0.6506, 0.6555], ["P", "1a", 0.8098, 0.9665, 0.4295], ["O", "1a", 0.2112, 0.6411, 0.4251], ["O", "1a", 0.2132, 0.5123, 0.7303], ["O", "1a", 0.3527, 0.3189, 0.064], ["O", "1a", 0.5036, 0.8876, 0.8157], ["O", "1a", 0.5965, 0.0818, 0.4408], ["O", "1a", 0.6054, 0.5406, 0.6436], ["O", "1a", 0.6696, 0.7254, 0.2754], ["O", "1a", 0.8249, 0.3502, 0.0138], ["O", "1a", 0.9751, 0.0839, 0.3334], ["O", "1a", 0.9912, 0.9746, 0.6555]], "relaxed_in": "r²SCAN", "starting_structure": "a guess, made by putting other elements into another crystal's structure, and relaxing or resizing it with learned potentials"}, "ground_state": {"method": "r²SCAN", "program": "our DFT code", "energy_above_hull_meV_per_atom": 5, "magnetic_order": "none"}, "notes_on_the_results": {"notes": ["Aligned by the mean electrostatic potential, HSE06's valence-band top lies 0.85 eV below r²SCAN's, and its conduction-band bottom 0.29 eV above r²SCAN's, whose gap is 2.58 eV with the supercell's settings. These values leave out spin–orbit coupling, which narrows the ground state's gap by 0.46 eV. Unless it is said below, a deep level stays put while those edges move, so its depth changes by that edge's shift.", "The level (+3/+1) takes more than one electron at once (negative U), and there the charge +2 lies 0.36 eV higher. It isn't known whether the defect can turn negative.", "At a charge of +3, it has 5 O at 2.11 to 2.56 Å, and one Ag atom has moved 2.5 Å away from it. At a charge of +1, it has 4 O at 2.27 to 2.70 Å and 1 Ag at 2.59 Å, and one Ag atom has moved 1.3 Å away from it.", "At a charge of +2 the defect can capture an electron from the conduction-band bottom, which frees 1.89 eV. The atoms then move, by 23.4 amu^½ Å in mass-weighted distance, and give 1.33 eV to phonons, so the emission peaks at 0.56 eV. Of that relaxation, 0.26 eV is the correction for the cell's size, mostly for the ions' polarisation beyond it. The motion and its forces are only those within the cell. By the forces that set off that motion, the phonons' mean energy is 30 meV, and so the Huang–Rhys factor is 44. That makes the band 0.47 eV wide at half its height in the cold, and 0.65 eV at 300 K. The two states' parabolas cross 0.06 eV up, which is the classical barrier to capture without light. Any error in HSE06's gap passes into these energies. This capture is at the level (+2/+1), 1.83 eV above the valence-band top and 1.89 eV below the conduction-band bottom. That isn't among the levels above, since the state at a charge of +2 misses being stable by 0.36 eV where it comes nearest. In that state, with one unpaired electron and 46% of the atoms' spin on one Bi and one Ag, it has 5 O at 2.21 to 2.54 Å, and one Ag atom has moved 2.3 Å away from it. Stiff modes rule the phonons' mean energy, and far softer ones the atoms' motion, so that Huang–Rhys factor can't be trusted. By these energies so much of what the capture frees goes to phonons that it would hardly give light, so its peak and width are only for information. The electron is taken from its band's edge, though by this method it first traps itself in this crystal, by 0.75 eV, which would lower the zero-phonon line by as much. In our tests in GaN, this method's emission peaks were 0.15 to 0.9 eV too low.", "The search stops at a charge of +3, though the defect has more electrons to lose. So a level may be missing, and the formation energy too high where the Fermi level is low.", "These further numbers aren't settled. With a calculated band mass of 1.1 free-electron masses, a hydrogen-like model would bind the electron at a charge of 0 by roughly 0.027 eV.", "No charge more negative than +1 was calculated. The defect may rearrange again to take more carriers, so which of those are stable isn't known.", "These numbers aren't settled, and are only for information. With the Fermi level at the valence-band top, the formation energy came out at 6.47 eV or less at a charge of 0. A bound isn't a run's energy, but that of the next charge with a weakly bound carrier added.", "With the Fermi level less than 0.54 eV above the valence-band top its energy is below zero, so it would form until it had pushed the Fermi level back.", "Each charge's spin was chosen at a k-point that splits degenerate levels, and in PBEsol unless another came close there, so a higher one may be the true one. Only its likeliest places were calculated, so a lower one may have been missed. At a charge of +3 it has pushed one Ag so far that it may have taken that atom's site, and left that atom as the interstitial. The two may then cost less apart. Only the nearest neighbours are listed, so longer bonds may be left out. In such a compound of Bi, HSE06's gap may be too wide as well as too narrow, and the levels' depths err with it. The edges' error also passes into the formation energies of charged states, and of those with a shallow or localised carrier."], "on_the_method": {"known_error": "This sort of defect wasn't checked systematically, but donors' levels deeper than 0.1 eV were 0.4 eV from measured ones on average, and anion vacancies' 0.6 eV; formation energies were 0.5 eV off for Schottky and Frenkel pairs, nearly all in halides, and a like calculation of neutral oxygen vacancies was 0.8 eV off."}}, "run_times": {"this_property": ["Our DFT code, r²SCAN single point (16 atoms, 48 k-points): 19 s on 4 vCPUs (AMD EPYC).", "Our DFT code, HSE06 single point with band energies (16 atoms, 48 k-points, bands at 3 k-points): 3.0 min on 16 vCPUs (AMD EPYC).", "Our DFT code, r²SCAN single point with band energies (16 atoms, 100 k-points, bands at 4 k-points): 12 s on 16 vCPUs (AMD EPYC).", "Our DFT code, r²SCAN DFPT Γ-point phonons, permittivity and Born charges with their ground state (16 atoms, 80 k-points, further k-points of its own for the field's response): 92 s on 16 vCPUs (AMD EPYC).", "pydefect, finite-size charge corrections, 17 runs: 2 to 3 s each on 4 vCPUs (AMD EPYC), summing to 44 s.", "Its runs, timed or not, include those on the perfect crystal, and any on an element, but not those behind its hull of competing phases."]}}